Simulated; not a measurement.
{"film": "amorphous InGaZnO₄ of low density (5.24 g/cm³)", "defect": "one added H", "method": "Plane-wave PAW DFT in VASP 6.6.1, with the potentials In_d, Ga_d_GW, Zn, O and H, at 450 eV, in a periodic amorphous cell of about 72 metal atoms, made self-consistent at the one k-point (¼, ¼, ¼). Each run begins with a rough one in PBEsol, which in a charged cell gives a BRMIX warning, as it starts from neutral atoms. Every run is a single point at a structure that r²SCAN relaxed in our DFT code, in a cell that a learned potential had quenched. A defect's structure is a minimum from a search about one site. It needn't be the lowest there, nor its charge the stable one. The cell has one defect for about 100 O, and a uniform background cancels any charge. Its O are matched to the perfect film's by the least movement, which also names any vacant site, and a distance from the defect is from the nearest of that site and its H. r²SCAN and LAK are meta-GGAs, and HSE06 is a screened hybrid. A quadrupole coupling, as NMR sees it, is C_Q = eQV_zz/h, where V_zz is the largest principal value in size of the electric field gradient at the nucleus, with the atoms at rest and no spin. η is that tensor's asymmetry, from 0 to 1, and near 1 the sign of C_Q means little. Q is 2.85783 for ²H, −25.58 for ¹⁷O, 772 for ¹¹⁵In, 107 for ⁷¹Ga and 122 for ⁶⁷Zn, in mb (Pyykkö, Mol. Phys. 116, 1328, 2018), the last good to 8%. The cores are frozen, so their polarisation is left out. The atoms described are any H, any hydroxyl's O, the nearest metal to any H on metal and, where electrons are trapped, the nearby metal or pair of metals whose spheres gain most s electrons in r²SCAN. Beside an H, those must also match the metals that hold the electrons in our DFT code. If that leaves no O or no metal, the most changed one is added, which is that within 4 Å whose 1s level the defect moves most, up or down. In, Ga and Zn count as bonded to O within 2.65, 2.35 and 2.5 Å, and to H within 2.45, 2.2 and 2.25, and H to O within 1.3.", "film's_making": "The film is modelled by 8 cubic, periodic and stoichiometric cells of 168 atoms, with no surface and no hydrogen of their own. A learned potential cooled each from a melt, at 10 K/ps from 1,900 to 700 K, in a swollen box that it then released, which left it less dense, with wider voids. r²SCAN relaxed the cells to zero pressure, though a cube keeps a shear stress of about 1 GPa, and aged them: it put a vacancy (neutral, and +2) or a proton at each O, or a hydride beside each metal atom, relaxed, undid that and relaxed again, and kept any form that was over 0.04 eV lower with no O–O or metal–metal bond. A wider search can still find lower ones. A sputtered or ALD film isn't made so, and its structure may differ.", "known_errors": "Against PySCF's r²SCAN with all electrons in 11 small molecules, the gradients at In, Ga and Zn were on average 10 to 12% too small with the usual potentials, and 2 to 4% with semicore ones, which free the next s and p shells. With either they were about 4% too small at O, and 3% too large at H. In four cells of amorphous InGaZnO₄, semicore potentials raised In's by 10%, Ga's by 9% and Zn's by 4%. No value here is corrected for that. In five defects' cells with the usual potentials, a cutoff of 600 eV or four k-points moved an element's in r²SCAN by under 1% on average. No larger cell was tried, and no second code has repeated a film.", "lab_check": "Against seven measured couplings of Zn, Ga and O in crystalline oxides and hydroxides, r²SCAN's median miss was 20%, which misses our bar of 15%, LAK's 20% and HSE06's 18%. r²SCAN's were 20 to 26% too small at three Ga, 43% at the one Zn, and up to 17% too large at three O. With semicore potentials, which we tried afterwards, its median miss was 18%. We found none at In or H, or in a film.", "series": "Quadrupole couplings: added H atoms in amorphous InGaZnO₄ of low density (5.24 g/cm³)", "cell": {"name": "cell 8, site 141", "atoms_with_no_defect": "In24 Ga24 Zn24 O96", "side_Å": 13.34, "film's_density_g/cm³": 5.24}, "charge": "−1", "hydrogen_is": "H on metal", "atoms_within_4_Å_of_the_defect_or_described_below,_by_their_numbers_in_this_cell,_xyz_in_Å": "H 168: 0.00 0.00 0.00; Ga 33: 0.72 -0.07 -1.45; Zn 63: -0.42 -2.33 0.03; Zn 60: -0.62 0.18 2.36; O 127: 2.18 1.00 -0.69; O 141: -0.58 -1.53 -1.91; O 150: -1.19 -1.63 1.65; O 81: 1.68 -0.93 1.95; O 113: 0.45 1.81 2.07; Zn 70: -0.42 2.70 0.65; O 105: 0.23 1.47 -2.43; O 87: -1.94 2.07 -0.48; In 11: 2.40 1.00 1.44; O 95: 1.37 -2.81 -0.52; O 94: 1.97 -0.89 -2.61; Ga 38: -1.48 2.04 -2.27; Ga 46: -2.24 -1.00 -2.52; In 22: 2.90 -2.08 0.66; O 72: -3.38 -1.28 -1.16; In 8: 1.77 2.82 -1.84; O 118: -2.57 0.58 2.77; O 119: 0.72 3.85 -0.40", "about_this_form": ["This form came from a search for H on metal, which usually isn't the lowest at this charge: in r²SCAN a hydroxyl beside a metal–metal bond is often lower."], "nuclei": [{"nucleus": "²H of atom 168", "is": "an H on metal", "neighbours_(and_how_many_O_each_metal_has)": "Ga at 1.62 Å (4 O); nearest O at 2.50 and 2.51 Å", "C_Q_MHz": {"r²SCAN": 0.06, "LAK": 0.062, "HSE06": 0.061}, "η": {"r²SCAN": 0.15, "LAK": 0.16, "HSE06": 0.15}}, {"nucleus": "¹⁷O of atom 94", "is": "the most changed O within 4 Å", "neighbours_(and_how_many_O_each_metal_has)": "Ga at 1.89 Å (4 O), In at 2.05 Å (5 O), In at 2.09 Å (6 O)", "from_the_defect_Å": 3.39, "in_the_perfect_film": "Ga at 1.82 Å (4 O), In at 2.07 Å (5 O), In at 2.09 Å (5 O)", "moved_from_there_Å": 0.44, "in_the_perfect_film_in_r²SCAN": {"C_Q_MHz": 5.74, "η": 0.15}, "C_Q_MHz": {"r²SCAN": 5.59, "LAK": 5.13, "HSE06": 5.86}, "η": {"r²SCAN": 0.39, "LAK": 0.39, "HSE06": 0.41}}, {"nucleus": "⁷¹Ga of atom 33", "is": "the nearest metal to an H on metal", "neighbours": "O at 1.89, 1.89, 1.97 and 2.01 Å; H at 1.62 Å; nearest metal Zn at 2.93 Å", "from_the_defect_Å": 1.62, "in_the_perfect_film": "O at 1.81, 1.82, 1.84 and 1.86 Å; nearest metal In at 3.10 Å", "moved_from_there_Å": 0.37, "in_the_perfect_film_in_r²SCAN": {"C_Q_MHz": 18.3, "η": 0.41}, "C_Q_MHz": {"r²SCAN": -22.2, "LAK": -22.5, "HSE06": -22.9}, "η": {"r²SCAN": 0.61, "LAK": 0.6, "HSE06": 0.61}}], "other_atoms_within_4_Å": {"columns": "the atom (and its neighbours), its distance from the defect in Å, C_Q in MHz in the perfect film in r²SCAN, the same here in r²SCAN, LAK and HSE06, and η here in r²SCAN", "rows": ["Zn 63 (4 O) 2.37 -22.3 -24.3 -24.7 -25.2 0.41", "Zn 60 (4 O) 2.44 -13.1 -15.3 -15.6 -15.9 0.35", "O 127 (In3Ga) 2.50 -2.22 -1.45 -1.36 -1.57 0.64", "O 141 (InGa2Zn, was Ga2Zn) 2.51 4.89 -2.76 -2.60 -2.94 0.92", "O 150 (In2Zn2) 2.60 -1.11 1.57 1.52 1.64 0.38", "O 81 (In3) 2.73 2.26 2.62 2.46 2.74 0.78", "O 113 (In2Zn2) 2.79 1.59 -1.80 -1.68 -1.91 0.73", "Zn 70 (4 O) 2.81 22.4 23.2 23.6 23.4 0.62", "O 105 (InGa2) 2.85 4.21 4.27 3.92 4.42 0.27", "O 87 (Ga2Zn) 2.88 3.97 4.02 3.75 4.16 0.89", "In 11 (6 O) 2.97 -149 -156 -156 -165 0.68", "O 95 (In2Zn) 3.17 5.00 4.39 3.99 4.58 0.62", "Ga 38 (4 O) 3.39 -7.5 8.9 8.8 9.1 0.14", "Ga 46 (4 O) 3.51 -18.6 23.2 23.2 24.0 0.77", "In 22 (5 O) 3.63 155 263 260 279 0.23", "O 72 (GaZn2) 3.80 4.80 4.48 4.04 4.68 0.43", "In 8 (5 O, was 6 O) 3.81 -210 156 154 167 0.53", "O 118 (InZn3) 3.82 1.35 1.38 1.26 1.41 0.39", "O 119 (In2Zn) 3.93 5.74 5.58 5.10 5.84 0.56"]}, "run_times": ["r²SCAN ground state, with core levels and field gradients, in VASP, 2 runs (168 to 169 atoms): 573 to 586 s each on 16 vCPUs (AMD EPYC).", "LAK ground state, with core levels and field gradients, in VASP (169 atoms): 736 s on 16 vCPUs (AMD EPYC).", "HSE06 ground state, with core levels and field gradients, in VASP (169 atoms): 3,680 s on 16 vCPUs (AMD EPYC)."]}